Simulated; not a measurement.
{"material": "Ti₃Pd₅ on diamond(111)", "family": "contacts to diamond", "design": {"semiconductor": "diamond", "face": "(111)", "contact": "Ti3Pd5", "termination": null}, "name": "Ti₃Pd₅ on diamond(111)", "semiconductor": "diamond", "semiconductor_face": "(111)", "contact": "Ti3Pd5", "contact_structure": "relaxed from COD 1522190", "contact_space_group": "P4/mmm", "spin": "none, so any magnetic order is left out", "terminating_element": null, "segregated_element": null, "method": "Periodic cells of alternating semiconductor and contact, each with two interfaces and its own orientation of the contact, which takes the strain. The learned potential PET-MAD chose each cell's endings and arrangement. Our DFT code then relaxed all but the semiconductor's middle in r²SCAN (PAW, 480 eV). A barrier joins r²SCAN's Fermi level to the bulk's HSE06 band edges through the electrostatic potential in that middle, with spin–orbit coupling in the valence edge. It and the interface energy are means of the cell's two interfaces. The interface energy is against the bulk semiconductor and the strained contact, whose strain energy is the learned potential's, at the chemical potentials given, which are in the middle of any range that is left free, and against the pure element for any added atoms. That with no reservoir has each cell at the potentials that favour it least, of those that the two crystals allow. A relaxation has settled once its forces are under 0.12 eV/Å and the next step promises under 0.03 eV, or once they are under 0.35 eV/Å and two steps have gained under 0.03 eV.", "check_against_measurements": {"summary": "This method failed its comparison with measurements on such contacts. Against published hole barriers of 38 contacts on bare or terminated diamond, it was 0.62 eV off (root mean square), and 0.31 eV too high on average. The difference between two contacts or terminations was 0.66 eV off, which ties with the 0.67 eV of predicting none. Compounds and interface energies are unchecked. That comparison came before terminated faces were made to keep their order, and a rerun of most of those cases was no better. The calculated gap is 5.30 eV, against a measured 5.47 (as quoted by Baumann and Nemanich, Journal of Applied Physics 83, 2072, 1998). So these values are this method's, and aren't known to be a real contact's.", "properties": {}}, "notes": ["with one cell, the barrier is that of the arrangement found, and another search could give a different one", "every interface is clean and at 0 K; the search lets the outer 3 to 4 Å of each crystal mix, which for a reactive metal can take up most or all of the contact, as that may be only 11 Å thick", "the search is short and can miss the lowest arrangement, and the barriers have no image lowering or band bending", "the k-mesh is shifted to leave out the zone's centre, so states at a band's very edge aren't sampled; a negative barrier means that the Fermi level lies in the band, and its size is rough", "VASP supplied the band edges' small steps from the k-mesh to the true extrema, and the spin–orbit shift"], "electron_barrier_eV": 3.75, "hole_barrier_eV": 1.55, "hse06_band_gap_eV": 5.3, "interface_energy_J_per_m2": 2.4, "interface_energy_with_no_reservoir_J_per_m2": 2.82, "values_are": "means over the cells", "cells_without_a_result": 0, "barrier_standard_error_eV": 0.14, "barrier_standard_error_is": "from the 0.14 eV by which such a contact's cells usually scatter", "chemical_potentials_against_the_elements_eV": {"C": 0.0, "Ti": -0.86, "Pd": -0.51}, "cells": [{"contact_face": "(001)", "contact_strains_percent": [-2.2, -5.9], "area_angstrom2": 49.4, "formula": "C162Pd45Ti30", "electron_barrier_eV": 3.75, "hole_barrier_eV": 1.55, "interface_energy_J_per_m2": 2.4, "k_mesh": [6, 2, 1], "largest_force_eV_per_angstrom": 0.33, "relaxation_settled": true, "thickest_mixed_layer_angstrom": 0.0, "contact_atoms": 75, "contact_atoms_over_3.6_angstrom_from_the_semiconductors": 55, "structure_from_the_learned_potential": {"lattice_angstrom": [[0.0, 4.361, 0.0], [-11.33, -2.18, 0.0], [0.531, -2.038, 41.829]], "species": ["Pd", "Pd", "Pd", "Pd", "Pd", "Pd", "Pd", "Pd", "Pd", "Pd", "Ti", "Ti", "Ti", "Ti", "Ti", "C", "C", "C", "C", "C", "C", "C", "C", "C", "C", "C", "C", "C", "C", "C", "C", "C", "C", "C", "C", "C", "C", "C", "C", "C", "C", "C", "C", "C", "C", "C", "C", "C", "C", "C", "C", "C", "C", "C", "C", "C", "C", "C", "C", "C", "C", "C", "C", "C", "C", "C", "C", "C", "C", "C", "C", "C", "C", "C", "C", "C", "C", "C", "C", "C", "C", "C", "C", "C", "C", "C", "C", "C", "C", "C", "C", "C", "C", "C", "C", "C", "C", "C", "C", "C", "C", "C", "C", "C", "C", "C", "C", "C", "C", "C", "C", "C", "C", "C", "C", "C", "C", "C", "C", "C", "C", "C", "C", "C", "C", "C", "C", "C", "C", "C", "C", "C", "C", "C", "C", "C", "C", "C", "C", "C", "C", "C", "C", "C", "C", "C", "C", "C", "C", "C", "C", "C", "C", "C", "C", "C", "C", "C", "C", "C", "C", "C", "C", "C", "C", "C", "C", "C", "C", "C", "C", "C", "C", "C", "C", "C", "C", "Ti", "Ti", "Ti", "Ti", "Ti", "Pd", "Pd", "Pd", "Pd", "Pd", "Pd", "Pd", "Pd", "Pd", "Pd", "Ti", "Ti", "Ti", "Ti", "Ti", "Pd", "Pd", "Pd", "Pd", "Pd", "Pd", "Pd", "Pd", "Pd", "Pd", "Ti", "Ti", "Ti", "Ti", "Ti", "Pd", "Pd", "Pd", "Pd", "Pd", "Ti", "Ti", "Ti", "Ti", "Ti", "Pd", "Pd", "Pd", "Pd", "Pd", "Pd", "Pd", "Pd", "Pd", "Pd", "Ti", "Ti", "Ti", "Ti", "Ti"], "cartesian_positions_angstrom": [[-5.301, -0.389, -13.423], [-9.786, -0.39, -13.423], [-2.988, 1.709, -13.414], [-0.77, 3.889, -13.413], [-7.544, 1.724, -13.41], [-3.074, -0.494, -11.677], [-0.68, 1.688, -11.677], [-9.838, 1.828, -11.665], [-5.25, 1.831, -11.666], [-7.541, -0.498, -11.654], [-7.546, 1.67, -10.223], [-2.917, 1.679, -10.225], [-0.842, 3.862, -10.224], [-5.286, -0.33, -10.188], [-9.802, -0.336, -10.185], [-6.301, 0.731, -8.489], [-8.806, 0.734, -8.486], [-3.802, 0.716, -8.487], [-1.288, 0.721, -8.486], [-2.488, 2.902, -8.483], [-11.304, 0.72, -8.484], [-7.552, 2.895, -8.464], [-10.091, -1.468, -8.453], [-5.014, 2.899, -8.453], [-6.293, -0.732, -7.993], [-8.81, -0.735, -7.994], [-0.015, 1.451, -7.992], [-5.042, 1.46, -7.992], [-3.759, -0.729, -7.989], [-10.065, 1.458, -7.984], [-1.254, 3.622, -7.979], [-2.522, 1.437, -7.981], [-7.552, 1.438, -7.977], [-5.034, 1.446, -6.42], [-10.063, 1.452, -6.416], [-3.769, -0.727, -6.416], [-1.249, 3.63, -6.414], [-11.328, -0.733, -6.414], [-8.814, -0.724, -6.415], [-2.52, 1.45, -6.417], [-7.552, 1.449, -6.42], [-6.28, -0.727, -6.415], [-2.516, -0.005, -5.909], [-1.253, 2.175, -5.907], [-11.322, 2.174, -5.911], [-3.776, 2.181, -5.914], [-5.027, -0.002, -5.911], [-8.811, 2.179, -5.91], [-6.289, 2.176, -5.909], [-10.069, 0.003, -5.909], [-7.544, -0.007, -5.91], [-2.514, 0.002, -4.364], [-1.261, 2.183, -4.368], [-3.774, 2.177, -4.369], [-11.328, -2.184, -4.367], [-5.03, -0.001, -4.369], [-10.07, -0.004, -4.362], [-8.805, 2.174, -4.37], [-7.549, -0.004, -4.365], [-6.29, 2.176, -4.366], [-5.034, 2.905, -3.856], [-2.516, 2.907, -3.854], [-3.775, 0.725, -3.851], [-0.002, 2.904, -3.853], [-1.254, 0.732, -3.856], [-8.805, 0.724, -3.851], [-10.063, -1.463, -3.857], [-6.292, 0.724, -3.853], [-7.549, -1.458, -3.857], [-5.036, 2.907, -2.313], [-2.518, 2.907, -2.313], [-3.777, 0.727, -2.313], [0.0, 2.907, -2.313], [-1.259, 0.727, -2.313], [-8.812, 0.727, -2.313], [-10.071, -1.454, -2.313], [-6.294, 0.727, -2.313], [-7.553, -1.454, -2.313], [-3.777, -0.727, -1.799], [-1.259, 3.634, -1.799], [-2.518, 1.454, -1.799], [-10.071, 1.454, -1.799], [0.0, 1.454, -1.799], [-7.553, 1.454, -1.799], [-8.812, -0.727, -1.799], [-5.036, 1.454, -1.799], [-6.294, -0.727, -1.799], [-3.777, -0.727, -0.257], [-1.259, 3.634, -0.257], [-2.518, 1.454, -0.257], [-10.071, 1.454, -0.257], [0.0, 1.454, -0.257], [-7.553, 1.454, -0.257], [-8.812, -0.727, -0.257], [-5.036, 1.454, -0.257], [-6.294, -0.727, -0.257], [-2.518, 0.0, 0.257], [0.0, 4.361, 0.257], [-1.259, 2.18, 0.257], [-8.812, 2.18, 0.257], [-10.071, 0.0, 0.257], [-6.294, 2.18, 0.257], [-7.553, 0.0, 0.257], [-3.777, 2.18, 0.257], [-5.036, 0.0, 0.257], [-2.518, 0.0, 1.799], [0.0, 4.361, 1.799], [-1.259, 2.18, 1.799], [-8.812, 2.18, 1.799], [-10.071, 0.0, 1.799], [-6.294, 2.18, 1.799], [-7.553, 0.0, 1.799], [-3.777, 2.18, 1.799], [-5.036, 0.0, 1.799], [-1.259, 0.727, 2.313], [-10.071, -1.454, 2.313], [0.0, 2.907, 2.313], [-7.553, -1.454, 2.313], [-8.812, 0.727, 2.313], [-5.036, 2.907, 2.313], [-6.294, 0.727, 2.313], [-2.518, 2.907, 2.313], [-3.777, 0.727, 2.313], [-1.255, 0.726, 3.854], [-10.064, -1.457, 3.861], [0.007, 2.911, 3.858], [-7.544, -1.451, 3.85], [-8.805, 0.727, 3.853], [-5.036, 2.903, 3.852], [-6.287, 0.724, 3.856], [-2.523, 2.909, 3.85], [-3.782, 0.729, 3.851], [-10.062, 1.45, 4.366], [-7.548, 1.456, 4.369], [-8.801, -0.726, 4.37], [-6.287, -0.728, 4.369], [-1.262, 3.63, 4.362], [-11.326, -0.725, 4.37], [-5.035, 1.458, 4.365], [-3.781, 3.636, 4.357], [-2.521, 1.454, 4.363], [-10.07, 1.455, 5.909], [-8.804, -0.73, 5.914], [-6.286, -0.724, 5.91], [-1.26, 3.629, 5.907], [-7.548, 1.45, 5.916], [-3.776, 3.635, 5.901], [-11.323, -0.725, 5.917], [-5.034, 1.454, 5.902], [-2.514, 1.454, 5.907], [-2.516, 0.003, 6.409], [-5.026, 0.003, 6.414], [-7.54, -0.005, 6.414], [-8.813, 2.18, 6.419], [-10.056, -0.004, 6.423], [-1.256, 2.175, 6.418], [-3.777, 2.18, 6.412], [-6.294, 2.182, 6.416], [-0.007, 4.359, 6.419], [-2.518, 0.014, 7.973], [-7.548, 0.004, 7.981], [-8.808, 2.189, 7.982], [-5.02, -0.005, 7.984], [-10.045, 0.002, 7.997], [-6.298, 2.182, 7.992], [-0.004, 4.353, 7.99], [-3.769, 2.185, 7.993], [-1.262, 2.18, 7.998], [-11.307, 0.732, 8.45], [-5.049, 2.92, 8.459], [-2.517, 2.918, 8.47], [-6.266, 0.729, 8.479], [-8.774, 0.731, 8.486], [-7.574, -1.457, 8.487], [-10.089, -1.451, 8.482], [-1.263, 0.717, 8.491], [-3.764, 0.722, 8.492], [-0.229, 1.781, 10.194], [-4.729, 1.8, 10.196], [-7.11, -0.232, 10.22], [-9.192, 1.955, 10.224], [-2.492, -0.216, 10.228], [-2.477, 1.954, 11.666], [-0.192, 3.98, 11.671], [-4.782, -0.365, 11.672], [-9.342, -0.232, 11.681], [-6.952, 1.943, 11.681], [-2.485, -0.269, 13.414], [-9.258, 1.924, 13.417], [-7.039, -0.258, 13.417], [-4.726, 1.848, 13.425], [-0.236, 1.835, 13.426], [-2.484, 1.886, 14.838], [-0.216, 4.042, 14.829], [-7.012, 1.905, 14.832], [-4.754, -0.31, 14.829], [-9.288, -0.276, 14.833], [-2.483, -0.293, 16.221], [-0.217, 1.864, 16.226], [-7.017, -0.272, 16.222], [-4.749, 1.877, 16.225], [-9.279, 1.908, 16.222], [-2.482, 1.884, 17.942], [-0.216, 4.047, 17.941], [-7.014, 1.906, 17.942], [-4.748, -0.299, 17.941], [-9.279, -0.273, 17.942], [-2.483, -0.303, 19.268], [-0.215, 1.869, 19.268], [-7.014, -0.28, 19.268], [-4.749, 1.884, 19.268], [-9.281, 1.902, 19.269], [-2.48, 1.878, 20.915], [-0.22, 4.041, 20.915], [-7.014, 1.9, 20.916], [-4.749, -0.288, 20.916], [-9.276, -0.266, 20.916], [-2.482, -0.308, 22.559], [-0.214, 1.868, 22.558], [-7.013, -0.285, 22.56], [-4.747, 1.893, 22.559], [-9.28, 1.901, 22.559], [-2.479, 1.871, 23.89], [-0.216, 4.048, 23.89], [-7.012, 1.895, 23.891], [-4.747, -0.279, 23.891], [-9.278, -0.272, 23.891], [-2.477, -0.311, 25.61], [-0.216, 1.867, 25.61], [-7.011, -0.289, 25.611], [-4.744, 1.906, 25.606], [-9.277, 1.91, 25.606], [-2.486, 1.865, 26.996], [-0.211, 4.045, 26.996], [-7.014, 1.886, 26.989], [-4.745, -0.277, 26.998], [-9.283, -0.276, 26.999]]}, "structure_relaxed_in_r2scan": {"lattice_angstrom": [[0.0, 4.361, 0.0], [-11.33, -2.18, 0.0], [0.537, -2.058, 41.765]], "species": ["Pd", "Pd", "Pd", "Pd", "Pd", "Pd", "Pd", "Pd", "Pd", "Pd", "Ti", "Ti", "Ti", "Ti", "Ti", "C", "C", "C", "C", "C", "C", "C", "C", "C", "C", "C", "C", "C", "C", "C", "C", "C", "C", "C", "C", "C", "C", "C", "C", "C", "C", "C", "C", "C", "C", "C", "C", "C", "C", "C", "C", "C", "C", "C", "C", "C", "C", "C", "C", "C", "C", "C", "C", "C", "C", "C", "C", "C", "C", "C", "C", "C", "C", "C", "C", "C", "C", "C", "C", "C", "C", "C", "C", "C", "C", "C", "C", "C", "C", "C", "C", "C", "C", "C", "C", "C", "C", "C", "C", "C", "C", "C", "C", "C", "C", "C", "C", "C", "C", "C", "C", "C", "C", "C", "C", "C", "C", "C", "C", "C", "C", "C", "C", "C", "C", "C", "C", "C", "C", "C", "C", "C", "C", "C", "C", "C", "C", "C", "C", "C", "C", "C", "C", "C", "C", "C", "C", "C", "C", "C", "C", "C", "C", "C", "C", "C", "C", "C", "C", "C", "C", "C", "C", "C", "C", "C", "C", "C", "C", "C", "C", "C", "C", "C", "C", "C", "C", "Ti", "Ti", "Ti", "Ti", "Ti", "Pd", "Pd", "Pd", "Pd", "Pd", "Pd", "Pd", "Pd", "Pd", "Pd", "Ti", "Ti", "Ti", "Ti", "Ti", "Pd", "Pd", "Pd", "Pd", "Pd", "Pd", "Pd", "Pd", "Pd", "Pd", "Ti", "Ti", "Ti", "Ti", "Ti", "Pd", "Pd", "Pd", "Pd", "Pd", "Ti", "Ti", "Ti", "Ti", "Ti", "Pd", "Pd", "Pd", "Pd", "Pd", "Pd", "Pd", "Pd", "Pd", "Pd", "Ti", "Ti", "Ti", "Ti", "Ti"], "cartesian_positions_angstrom": [[-5.325, -0.35, -13.388], [-9.778, -0.35, -13.39], [-2.985, 1.707, -13.386], [-0.786, 3.89, -13.387], [-7.549, 1.724, -13.372], [-3.091, -0.496, -11.652], [-0.682, 1.69, -11.652], [-9.848, 1.878, -11.651], [-5.251, 1.883, -11.651], [-7.552, -0.513, -11.605], [-7.555, 1.682, -10.252], [-2.912, 1.683, -10.234], [-0.86, 3.866, -10.235], [-5.28, -0.289, -10.204], [-9.822, -0.298, -10.202], [-6.305, 0.741, -8.487], [-8.819, 0.738, -8.487], [-3.822, 0.717, -8.48], [-1.287, 0.735, -8.468], [-2.502, 2.91, -8.465], [-11.304, 0.718, -8.48], [-7.564, 2.905, -8.46], [-10.098, -1.465, -8.455], [-5.032, 2.9, -8.456], [-6.316, -0.725, -8.002], [-8.813, -0.729, -8.001], [-0.019, 1.455, -7.989], [-5.053, 1.466, -7.989], [-3.773, -0.731, -7.995], [-10.071, 1.462, -7.987], [-1.261, 3.626, -7.988], [-2.534, 1.441, -7.988], [-7.564, 1.451, -7.981], [-5.049, 1.46, -6.42], [-10.074, 1.461, -6.419], [-3.779, -0.723, -6.419], [-1.26, 3.638, -6.418], [-11.339, -0.723, -6.414], [-8.827, -0.714, -6.421], [-2.537, 1.458, -6.418], [-7.558, 1.456, -6.412], [-6.301, -0.719, -6.422], [-2.524, 0.004, -5.913], [-1.269, 2.182, -5.916], [-11.335, 2.183, -5.912], [-3.79, 2.185, -5.914], [-5.042, 0.006, -5.915], [-8.819, 2.19, -5.919], [-6.3, 2.189, -5.915], [-10.082, 0.011, -5.908], [-7.562, 0.005, -5.917], [-2.52, 0.007, -4.364], [-1.264, 2.185, -4.364], [-3.778, 2.184, -4.368], [-11.333, -2.179, -4.365], [-5.037, 0.002, -4.367], [-10.072, -0.0, -4.362], [-8.812, 2.18, -4.368], [-7.554, -0.001, -4.366], [-6.292, 2.179, -4.368], [-5.036, 2.909, -3.856], [-2.522, 2.914, -3.855], [-3.78, 0.732, -3.855], [-0.001, 2.909, -3.855], [-1.26, 0.731, -3.855], [-8.811, 0.726, -3.856], [-10.073, -1.455, -3.855], [-6.297, 0.728, -3.855], [-7.55, -1.456, -3.857], [-5.036, 2.907, -2.313], [-2.518, 2.907, -2.313], [-3.777, 0.727, -2.313], [0.0, 2.907, -2.313], [-1.259, 0.727, -2.313], [-8.812, 0.727, -2.313], [-10.071, -1.454, -2.313], [-6.294, 0.727, -2.313], [-7.553, -1.454, -2.313], [-3.777, -0.727, -1.799], [-1.259, 3.634, -1.799], [-2.518, 1.454, -1.799], [-10.071, 1.454, -1.799], [0.0, 1.454, -1.799], [-7.553, 1.454, -1.799], [-8.812, -0.727, -1.799], [-5.036, 1.454, -1.799], [-6.294, -0.727, -1.799], [-3.777, -0.727, -0.257], [-1.259, 3.634, -0.257], [-2.518, 1.454, -0.257], [-10.071, 1.454, -0.257], [0.0, 1.454, -0.257], [-7.553, 1.454, -0.257], [-8.812, -0.727, -0.257], [-5.036, 1.454, -0.257], [-6.294, -0.727, -0.257], [-2.518, 0.0, 0.257], [0.0, 4.361, 0.257], [-1.259, 2.18, 0.257], [-8.812, 2.18, 0.257], [-10.071, 0.0, 0.257], [-6.294, 2.18, 0.257], [-7.553, 0.0, 0.257], [-3.777, 2.18, 0.257], [-5.036, 0.0, 0.257], [-2.518, 0.0, 1.799], [0.0, 4.361, 1.799], [-1.259, 2.18, 1.799], [-8.812, 2.18, 1.799], [-10.071, 0.0, 1.799], [-6.294, 2.18, 1.799], [-7.553, 0.0, 1.799], [-3.777, 2.18, 1.799], [-5.036, 0.0, 1.799], [-1.259, 0.727, 2.313], [-10.071, -1.454, 2.313], [0.0, 2.907, 2.313], [-7.553, -1.454, 2.313], [-8.812, 0.727, 2.313], [-5.036, 2.907, 2.313], [-6.294, 0.727, 2.313], [-2.518, 2.907, 2.313], [-3.777, 0.727, 2.313], [-1.259, 0.729, 3.856], [-10.068, -1.453, 3.857], [0.0, 2.904, 3.857], [-7.552, -1.456, 3.854], [-8.81, 0.73, 3.855], [-5.038, 2.91, 3.854], [-6.292, 0.726, 3.855], [-2.518, 2.906, 3.855], [-3.78, 0.724, 3.856], [-10.072, 1.454, 4.365], [-7.551, 1.452, 4.366], [-8.807, -0.724, 4.365], [-6.296, -0.726, 4.367], [-1.26, 3.635, 4.364], [-11.328, -0.729, 4.368], [-5.035, 1.458, 4.363], [-3.776, 3.631, 4.364], [-2.521, 1.453, 4.365], [-10.072, 1.459, 5.913], [-8.813, -0.72, 5.918], [-6.282, -0.72, 5.914], [-1.258, 3.636, 5.914], [-7.554, 1.455, 5.915], [-3.774, 3.635, 5.912], [-11.327, -0.73, 5.915], [-5.036, 1.461, 5.91], [-2.514, 1.456, 5.918], [-2.516, 0.004, 6.416], [-5.022, 0.008, 6.419], [-7.541, 0.0, 6.413], [-8.817, 2.184, 6.415], [-10.07, 0.006, 6.419], [-1.252, 2.182, 6.422], [-3.778, 2.182, 6.421], [-6.3, 2.186, 6.414], [-0.004, 4.36, 6.421], [-2.515, 0.0, 7.984], [-7.548, 0.014, 7.984], [-8.817, 2.198, 7.986], [-5.025, 0.004, 7.988], [-10.057, 0.01, 7.996], [-6.302, 2.186, 7.988], [-0.003, 4.357, 7.991], [-3.771, 2.187, 8.0], [-1.264, 2.185, 8.003], [-11.315, 0.743, 8.459], [-5.054, 2.928, 8.454], [-2.519, 2.907, 8.462], [-6.261, 0.743, 8.477], [-8.786, 0.73, 8.466], [-7.571, -1.455, 8.466], [-10.1, -1.438, 8.484], [-1.258, 0.718, 8.488], [-3.767, 0.72, 8.485], [-0.209, 1.74, 10.204], [-4.746, 1.771, 10.205], [-7.12, -0.229, 10.23], [-9.174, 1.959, 10.238], [-2.496, -0.224, 10.253], [-2.469, 1.971, 11.608], [-0.192, 3.931, 11.654], [-4.791, -0.408, 11.653], [-9.351, -0.224, 11.652], [-6.943, 1.948, 11.656], [-2.489, -0.265, 13.378], [-9.252, 1.932, 13.392], [-7.052, -0.25, 13.393], [-4.705, 1.821, 13.394], [-0.25, 1.804, 13.397], [-2.481, 1.886, 14.814], [-0.212, 4.03, 14.795], [-7.006, 1.906, 14.799], [-4.758, -0.32, 14.791], [-9.289, -0.276, 14.803], [-2.486, -0.302, 16.203], [-0.213, 1.852, 16.21], [-7.021, -0.275, 16.208], [-4.751, 1.868, 16.209], [-9.276, 1.904, 16.208], [-2.48, 1.876, 17.952], [-0.218, 4.038, 17.956], [-7.016, 1.902, 17.957], [-4.751, -0.305, 17.955], [-9.281, -0.279, 17.958], [-2.486, -0.308, 19.259], [-0.216, 1.864, 19.263], [-7.014, -0.284, 19.259], [-4.746, 1.881, 19.26], [-9.283, 1.898, 19.264], [-2.473, 1.867, 20.891], [-0.241, 4.028, 20.89], [-7.011, 1.897, 20.884], [-4.758, -0.293, 20.888], [-9.26, -0.263, 20.885], [-2.486, -0.312, 22.515], [-0.213, 1.866, 22.512], [-7.013, -0.288, 22.517], [-4.749, 1.889, 22.515], [-9.28, 1.9, 22.511], [-2.481, 1.863, 23.818], [-0.216, 4.043, 23.816], [-7.016, 1.889, 23.822], [-4.747, -0.285, 23.82], [-9.28, -0.275, 23.818], [-2.476, -0.321, 25.565], [-0.221, 1.859, 25.564], [-7.013, -0.294, 25.57], [-4.746, 1.902, 25.563], [-9.284, 1.909, 25.563], [-2.491, 1.857, 26.97], [-0.207, 4.04, 26.971], [-7.014, 1.878, 26.958], [-4.74, -0.271, 26.98], [-9.286, -0.269, 26.979]]}}], "notes_on_the_results": {"notes": ["the search could add or remove atoms at the chemical potentials given, as if from a reservoir, and the interface energy includes what that gained; had the two crystals been their only source, with pure elements left over, the same cells would give 2.82 J/m², or less if those elements reacted in turn"]}, "run_times": ["structure search with the learned potential PET-MAD (237 atoms): 1,452 s on 16 vCPUs (AMD EPYC).", "r²SCAN relaxation in our DFT code (237 atoms): 721 s on 16 vCPUs (AMD EPYC).", "r²SCAN single point in our DFT code (237 atoms): 1,075 s on 16 vCPUs (AMD EPYC)."]}